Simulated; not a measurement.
{"film": "amorphous In–Ga–Zn oxide (In:Ga:Zn = 10:1:1)", "defect": "one H in an oxygen vacancy", "method": "Plane-wave PAW DFT in VASP 6.6.1, with the potentials In_d, Ga_d_GW, Zn, O and H, at 450 eV, in a periodic amorphous cell of about 72 metal atoms, made self-consistent at the one k-point (¼, ¼, ¼). Each run begins with a rough one in PBEsol, which in a charged cell gives a BRMIX warning, as it starts from neutral atoms. Every run is a single point at a structure that r²SCAN relaxed in our DFT code, in a cell that a learned potential had quenched. A defect's structure is a minimum from a search about one site. It needn't be the lowest there, nor its charge the stable one. The cell has one defect for about 100 O, and a uniform background cancels any charge. Its O are matched to the perfect film's by the least movement, which also names any vacant site, and a distance from the defect is from the nearest of that site and its H. r²SCAN and LAK are meta-GGAs, and HSE06 is a screened hybrid. A quadrupole coupling, as NMR sees it, is C_Q = eQV_zz/h, where V_zz is the largest principal value in size of the electric field gradient at the nucleus, with the atoms at rest and no spin. η is that tensor's asymmetry, from 0 to 1, and near 1 the sign of C_Q means little. Q is 2.85783 for ²H, −25.58 for ¹⁷O, 772 for ¹¹⁵In, 107 for ⁷¹Ga and 122 for ⁶⁷Zn, in mb (Pyykkö, Mol. Phys. 116, 1328, 2018), the last good to 8%. The cores are frozen, so their polarisation is left out. The atoms described are any H, any hydroxyl's O, the nearest metal to any H on metal and, where electrons are trapped, the nearby metal or pair of metals whose spheres gain most s electrons in r²SCAN. Beside an H, those must also match the metals that hold the electrons in our DFT code. If that leaves no O or no metal, the most changed one is added, which is that within 4 Å whose 1s level the defect moves most, up or down. In, Ga and Zn count as bonded to O within 2.65, 2.35 and 2.5 Å, and to H within 2.45, 2.2 and 2.25, and H to O within 1.3.", "film's_making": "The film is modelled by 7 cubic, periodic and stoichiometric cells of 177 atoms, with no surface and no hydrogen of their own. A learned potential cooled each from a melt, at 30 K/ps from 1,900 to 700 K, at no pressure. Most compositions were cooled more slowly, but those like this one then tend to crystallise. 1 more of this film's cells was dropped for beginning to crystallise. r²SCAN relaxed the cells to zero pressure, though a cube keeps a shear stress of about 1 GPa, and aged them: it put a vacancy (neutral, and +2) or a proton at each O, or a hydride beside each metal atom, relaxed, undid that and relaxed again, and kept any form that was over 0.04 eV lower with no O–O or metal–metal bond. A wider search can still find lower ones. A sputtered or ALD film isn't made so, and its structure may differ.", "known_errors": "Against PySCF's r²SCAN with all electrons in 11 small molecules, the gradients at In, Ga and Zn were on average 10 to 12% too small with the usual potentials, and 2 to 4% with semicore ones, which free the next s and p shells. With either they were about 4% too small at O, and 3% too large at H. In four cells of amorphous InGaZnO₄, semicore potentials raised In's by 10%, Ga's by 9% and Zn's by 4%. No value here is corrected for that. In five defects' cells with the usual potentials, a cutoff of 600 eV or four k-points moved an element's in r²SCAN by under 1% on average. No larger cell was tried, and no second code has repeated a film.", "lab_check": "Against seven measured couplings of Zn, Ga and O in crystalline oxides and hydroxides, r²SCAN's median miss was 20%, which misses our bar of 15%, LAK's 20% and HSE06's 18%. r²SCAN's were 20 to 26% too small at three Ga, 43% at the one Zn, and up to 17% too large at three O. With semicore potentials, which we tried afterwards, its median miss was 18%. We found none at In or H, or in a film.", "series": "Quadrupole couplings: single H atoms in oxygen vacancies in amorphous In–Ga–Zn oxide (In:Ga:Zn = 10:1:1)", "cell": {"name": "cell 1, site 141", "atoms_with_no_defect": "In60 Ga6 Zn6 O105", "side_Å": 13.34, "film's_density_g/cm³": 6.57}, "charge": "+1", "hydrogen_is": "H on metal", "metals_about_the_vacant_site_in_the_perfect_film": "In4", "atoms_within_4_Å_of_the_defect_or_described_below,_by_their_numbers_in_this_cell,_xyz_in_Å": "the vacant site: 0.14 0.09 0.20; H 176: 0.00 0.00 0.00; In 12: 0.04 -1.64 -1.08; In 39: 1.69 1.37 -0.63; In 30: -1.62 1.12 1.29; In 24: 1.14 -0.90 2.04; O 97: 2.67 0.17 1.08; O 73: 1.57 -2.17 0.30; O 140: -0.01 2.19 -1.65; O 119: -0.46 0.30 2.87; O 166: -2.62 1.09 -0.60; O 101: -1.60 -0.82 -2.31; O 80: -0.63 3.01 1.05; O 144: 2.62 -0.17 -1.70; O 100: -2.75 -0.78 1.44; In 33: -2.94 -1.13 -0.66; O 116: -1.57 -2.84 -0.44; In 38: -1.72 1.32 -2.64; O 132: -0.17 -2.55 2.50; O 126: 2.55 2.86 0.52; In 20: 3.53 -1.38 -0.29; O 134: 0.87 -2.48 -2.70", "nuclei": [{"nucleus": "²H of atom 176", "is": "an H on metal", "neighbours_(and_how_many_O_each_metal_has)": "In at 1.96 Å (4 O), In at 2.26 Å (5 O), In at 2.35 Å (5 O); nearest O at 2.69 and 2.74 Å", "C_Q_MHz": {"r²SCAN": 0.024, "LAK": 0.025, "HSE06": 0.025}, "η": {"r²SCAN": 0.52, "LAK": 0.54, "HSE06": 0.55}}, {"nucleus": "¹⁷O of atom 73", "is": "the most changed O within 4 Å", "neighbours_(and_how_many_O_each_metal_has)": "In at 2.11 Å (6 O), In at 2.12 Å (4 O), In at 2.20 Å (5 O), In at 2.20 Å (6 O)", "from_the_defect_Å": 2.68, "in_the_perfect_film": "In at 2.09 Å (6 O), In at 2.11 Å (5 O), In at 2.18 Å (6 O), In at 2.26 Å (6 O)", "moved_from_there_Å": 0.09, "in_the_perfect_film_in_r²SCAN": {"C_Q_MHz": -2.06, "η": 0.28}, "C_Q_MHz": {"r²SCAN": -2.05, "LAK": -1.89, "HSE06": -2.14}, "η": {"r²SCAN": 0.74, "LAK": 0.8, "HSE06": 0.7}}, {"nucleus": "¹¹⁵In of atom 12", "is": "the nearest metal to an H on metal", "neighbours": "O at 2.00, 2.10, 2.12 and 2.21 Å; H at 1.96 Å; nearest metal In at 3.05 Å", "from_the_defect_Å": 1.96, "in_the_perfect_film": "O at 2.00, 2.09, 2.11, 2.15 and 2.24 Å; nearest metal In at 3.05 Å", "moved_from_there_Å": 0.06, "in_the_perfect_film_in_r²SCAN": {"C_Q_MHz": 205, "η": 0.64}, "C_Q_MHz": {"r²SCAN": 214, "LAK": 213, "HSE06": 223}, "η": {"r²SCAN": 0.69, "LAK": 0.69, "HSE06": 0.67}}], "other_atoms_within_4_Å": {"columns": "the atom (and its neighbours), its distance from the defect in Å, C_Q in MHz in the perfect film in r²SCAN, the same here in r²SCAN, LAK and HSE06, and η here in r²SCAN", "rows": ["In 39 (5 O and 1 H, was 5 O) 2.17 138 233 234 245 0.71", "In 30 (5 O and 1 H, was 6 O) 2.31 -34 149 150 157 0.54", "In 24 (5 O, was 6 O) 2.32 178 273 272 284 0.55", "O 97 (In4) 2.67 1.34 -1.57 -1.51 -1.62 0.68", "O 140 (In4) 2.74 2.52 2.93 2.83 2.98 0.73", "O 119 (In4) 2.74 -1.34 -1.48 -1.36 -1.57 0.88", "O 166 (In4) 2.90 -1.72 1.95 1.84 2.02 0.63", "O 101 (In4) 2.93 1.17 1.17 1.13 1.20 0.44", "O 80 (In4) 3.13 -1.45 -1.85 -1.70 -1.98 0.23", "O 144 (In3) 3.13 4.32 2.54 2.29 2.77 0.70", "O 100 (In4) 3.20 2.08 1.88 1.74 1.99 0.63", "In 33 (5 O) 3.22 190 193 191 203 0.89", "O 116 (In3Zn) 3.27 2.15 2.19 2.00 2.37 0.52", "In 38 (6 O) 3.42 139 134 132 140 0.45", "O 132 (In4) 3.51 -1.80 1.98 1.94 2.01 0.81", "O 126 (In4) 3.68 2.37 2.74 2.59 2.85 0.35", "In 20 (6 O) 3.73 -182 -220 -218 -232 0.83", "O 134 (In4, was In3) 3.76 3.79 3.48 3.20 3.71 0.15"]}, "run_times": ["r²SCAN ground state, with core levels and field gradients, in VASP, 2 runs (177 atoms): 584 to 693 s each on 16 vCPUs (AMD EPYC).", "LAK ground state, with core levels and field gradients, in VASP (177 atoms): 791 s on 16 vCPUs (AMD EPYC).", "HSE06 ground state, with core levels and field gradients, in VASP (177 atoms): 3,120 s on 16 vCPUs (AMD EPYC)."]}